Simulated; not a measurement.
{"formula": "Eu3Ir2H12", "space_group": "P-3m1", "property": "refractive index and optical absorption", "method": {"name": "r²SCAN by independent particles, moved to HSE06's gap, without excitons, local fields, phonons or spin–orbit coupling", "program": "dft", "known_error": "In our test on PbTe, whose gap spin–orbit coupling nearly closes, this method falsely made it a solar cell of 28% efficiency."}, "notes": ["Spin–orbit coupling, which is left out, may change the gap and this spectrum.", "The onsets share the error of HSE06's gap. In our tests on three rock-salt chalcogenides of divalent europium, HSE06's gap was 1 to 1.5 eV narrower than the measured one, and we have no test on its other compounds.", "The remaining notes are on the crystal's structure and ground state.", "r²SCAN can make the volume of a compound of divalent Eu 5% too small.", "r²SCAN puts europium's filled 4f states too high, so the real gap may be much wider than r²SCAN's.", "The ground state's two gaps alone don't show whether spin–orbit coupling has inverted the bands.", "With spin–orbit coupling a gap in r²SCAN is usually too narrow, unless the bands are inverted, so it needn't be nearer the real one than the gap without.", "r²SCAN can choose the wrong magnetic order, or give one to a crystal that really has none."], "caution": "Some of these results are doubtful; see the notes after them.", "values": {"refractive_index_at_long_wavelengths": 2.35, "electronic_permittivity": 5.53, "refractive_index_at_589_nm": 2.79, "refractive_index_at_589_nm_by_polarisation": {"across c": 2.72, "along c": 2.96}, "birefringence_at_long_wavelengths": 0.04, "birefringence_at_589_nm": 0.241, "abbe_number": null, "onset_of_direct_absorption_at_1_per_μm_eV": 1.9, "onset_above_band_gap_eV": 0.01, "onset_of_direct_absorption_at_10_per_μm_eV": 1.96, "direct_absorption_at_589_nm_per_μm": 24, "efficiency_of_an_ideal_solar_cell_0.5_μm_thick_by_direct_absorption_percent": 24.8}, "structure": {"cell": {"a": 5.1, "c": 8.442}, "sites": [["Eu", "1a", 0, 0, 0], ["Eu", "2d", "1/3", "2/3", 0.3625], ["Ir", "2d", "1/3", "2/3", 0.7522], ["H", "6i", 0.1771, 0.8229, 0.6387], ["H", "6i", 0.4848, 0.5152, 0.8696]], "relaxed_in": "r²SCAN", "starting_structure": "a guess, made by putting other elements into another crystal's structure, and relaxing or resizing it with learned potentials"}, "ground_state": {"method": "r²SCAN", "program": "dft", "energy_above_hull_meV_per_atom": 0, "magnetic_order": "ferromagnetic"}, "notes_on_the_results": {"notes": ["Spin–orbit coupling takes much of r²SCAN's gap, so this spectrum, which lacks it, may be far from the real one.", "Every transition is moved up by 1.65 eV, which makes the least direct gap 1.89 eV, as in HSE06. That is also its band gap.", "The transition across r²SCAN's least direct gap, at K, is forbidden or nearly so: its Kane energy 2|p|²/m is under 0.01 eV. No transition at that point up to 3.0 eV higher has a mean Kane energy of 1 eV. But absorption is strong just above that gap, so the transition across the least direct gap doesn't describe the edge.", "The polarisations' onsets lie close together: their spread, from where one reaches 1 per μm to where all do, is 0.03 eV.", "Up to 9 eV, the mean ε₂, smoothed by 0.1 eV, has peaks of 5.7 at 2.1 eV and 5.5 at 6.9 eV.", "Light of 589 nm lies above the direct gap, so the index there is the real part of a complex one, which we haven't tested and which can change fast with the wavelength. The mean index doesn't rise from 656 nm to 486, where it is 3.12 and 2.16, so it has no Abbe number.", "Sunlight (AM1.5G) offers 17.2 mA/cm² above the band gap of 1.89 eV, of which a film 500 nm thick on a mirror, with no reflection at its front, absorbs 16.9. With only the radiative loss of a perfect absorber with that gap, a film's efficiency would be 24.8%. That is as uncertain as the absorption near the edge.", "The shift exceeds the gap that it corrects, so the strength of the absorption near the edge is uncertain. Where that absorption is strong, the index is uncertain too, even at long wavelengths. In a magnet one shift for all transitions is crude, and those within an ion's own shell, which colour many such crystals, are missing. If p, d or f levels of Ir form a band edge, spin–orbit coupling mixes them, which can brighten a weak or forbidden transition, though not one that parity forbids. r²SCAN misplaces the f levels of Eu, so the transitions from or to them are unreliable."]}, "run_times": {"this_property": ["HSE06 single point with band energies (17 atoms, 48 k-points, bands at 5 k-points, spin-polarised): 26 s on 16 vCPUs (AMD EPYC).", "r²SCAN single point with independent-particle optics (17 atoms, 8×8×8 k-mesh, 150 bands, k·p interpolation between the k-points, spin-polarised): 41 s on 16 vCPUs (AMD EPYC).", "r²SCAN single point with independent-particle optics (17 atoms, 8×8×8 k-mesh, 1 k-point for the optics, 66 empty bands, spin-polarised): 39 s on 16 vCPUs (AMD EPYC).", "Together these used 28 vCPU-minutes."]}}